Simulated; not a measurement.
{"formula": "MgZnTe2", "space_group": "Pna2_1", "property": "effective masses", "method": {"name": "r²SCAN+rVV10 without spin–orbit coupling or phonons, as the bare bands' conductivity masses, averaged over each edge's carriers at 300 K", "program": "The DFT code and BoltzTraP2 26.3.1", "known_error": "In our tests against HSE06 with spin–orbit coupling, r²SCAN's mean masses were 8% off for the electrons of 12 semiconductors and 13% off for the holes of nine, which were mostly too light."}, "notes": ["A carrier's mass is the harmonic mean over directions.", "The distance to the next band is the least at one k-point, among the states within 0.1 eV of the edge.", "Spin–orbit coupling on its heavy atoms can change the masses markedly.", "The remaining notes are on the crystal's structure and ground state.", "The gap in r²SCAN+rVV10 is typically 20 to 30% too narrow, by our tests.", "With spin–orbit coupling a gap in r²SCAN+rVV10 is usually too narrow, so it needn't be nearer the real one than the gap without."], "structure": {"cell": {"a": 7.643, "b": 8.867, "c": 7.255}, "sites": [["Mg", "4a", 0.0863, 0.1233, 0], ["Zn", "4a", 0.0795, 0.6258, 0.0014], ["Te", "4a", 0.0734, 0.6169, 0.3659], ["Te", "4a", 0.0925, 0.1337, 0.3842]], "relaxed_in": "r²SCAN+rVV10", "starting_structure": "a calculated one from the Alexandria database"}, "values": {"electron_mass_mₑ": 0.17, "electron_masses_by_direction_mₑ": {"along c": 0.15, "along b": 0.18, "along a": 0.19}, "electron_density_of_states_mass_mₑ": 0.17, "effective_density_of_conduction_states_at_300_K_per_cm3": 1.7e+18, "conduction_bottom_at": "Γ", "distance_to_the_next_conduction_band_eV": 0.16, "hole_mass_mₑ": 1.0, "hole_masses_by_direction_mₑ": {"along a": 0.84, "along b": 0.98, "along c": 1.4}, "hole_density_of_states_mass_mₑ": 1.4, "effective_density_of_valence_states_at_300_K_per_cm3": 3.9e+19, "valence_top_at": "Γ", "distance_to_the_next_valence_band_eV": 0.0}, "ground_state": {"method": "r²SCAN+rVV10", "program": "dft", "energy_above_hull_meV_per_atom": 17, "magnetic_order": "none"}, "run_times": {"this_property": ["r²SCAN+rVV10 single point with band energies, 6 runs (16 atoms, 24 k-points): from 15 s (bands at 30 k-points) to 62 s (bands at 320 k-points) on 16 vCPUs (AMD EPYC), summing to 4.2 min.", "r²SCAN+rVV10 single point with band energies (16 atoms, 24 k-points, bands at 1 k-point): 14 s on 4 vCPUs (AMD EPYC).", "BoltzTraP2, band interpolation and Boltzmann transport (16 atoms, 8 bands, 526 irreducible k-points): 10 s on 4 vCPUs (AMD EPYC).", "Together these used 70 vCPU-minutes."]}}